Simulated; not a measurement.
{"formula": "NiRhIr2", "space_group": "I-4m2", "property": "magnetic moments under pressure", "method": {"name": "r²SCAN, from cells of slightly less and more volume with the shape and atoms relaxed, at 0 K", "program": "dft", "known_error": "In our tests of r²SCAN on three strongly magnetic metals, the net moment's fall with pressure was within 12% of the measured one in two of them, but three times too small in YFe₂, and in 29 crystals whose d ln m/d ln V was 1 or more, another meta-GGA found no magnetic order in half, and typically differed by a factor of two in the rest."}, "notes": ["The values leave out spin–orbit coupling.", "The remaining notes are on the crystal's structure and ground state.", "r²SCAN can give a metal moments that are too large, or that the real one lacks, and can choose the wrong order."], "caution": "The crystal's structure or ground state is in some doubt; see the notes after the results.", "structure": {"cell": {"a": 3.753, "c": 7.534}, "sites": [["Ni", "2a", 0, 0, 0], ["Rh", "2c", 0, 0.5, 0.25], ["Ir", "2b", 0, 0, 0.5], ["Ir", "2d", 0, 0.5, 0.75]], "relaxed_in": "r²SCAN", "starting_structure": "a calculated one from the Alexandria database"}, "values": {"log_moment_slope_with_log_volume": 5.1, "hydrostatic_bulk_modulus_GPa": 302}, "ground_state": {"method": "r²SCAN", "program": "dft", "energy_above_hull_meV_per_atom": 17, "magnetic_order": "ferromagnetic", "kind_of_order_is_decided_in_this_method": false}, "notes_on_the_results": {"notes": ["With 2% less and more volume (steps of 0.02 in ln V), and the shape and atoms relaxed, in the same magnetic order, the pressure changes by +6.34 and −5.75 GPa, which is a bulk modulus of 302 GPa. Each 1% of volume changes a by 0.36% and c by 0.28%.", "The integral of the spin density's size, which is 0.34 μB per atom, changes by −10.94% when squeezed and by +9.46% when stretched, so d ln m/d ln V is 5.10. The net moment changes by −0.132 and +0.114 μB per formula unit.", "The remaining notes are on the crystal's structure and ground state.", "The magnetic order is undecided, since the lowest states are too close to rank with confidence."]}, "run_times": {"this_property": ["r²SCAN relaxation in a fixed cell, 5 runs (4 atoms, 3,888 k-points, spin-polarised, 1 step): 10 to 20 s each on 16 vCPUs (AMD EPYC), summing to 82 s."]}}